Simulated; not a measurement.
{"series": "CH3C(CH)CH* → CH3C(C)CH* + H*, on the clean faces of conductors", "what_changes": "the face", "about": "These values are gathered from the members' own records, and the series may have further members that aren't given here. A pair of members is compared in the methods that have both. The methods disagree on it if two put it in opposite orders, each by more than any stated margin, and it's otherwise too close to tell if one is within that margin. Signs are counted likewise. A percentage is null where the mean size is within the margin. Agreement between methods doesn't show that they're right.", "quantities": [{"quantity": "the reaction's energy, in eV", "methods_and_checks": ["Plane-wave PAW DFT. rev-vdW-DF2 made the structures and vibrations, from starts that learned potentials proposed, and r²SCAN+rVV10, optB88-vdW and RPBE are single points on those structures. optB88-vdW is close kin to rev-vdW-DF2, so their agreement shows little, and RPBE has no dispersion, so it binds large fragments too weakly. A star marks what is adsorbed. Each fragment is alone in its cell on a clean face, where a film that grows is crowded and rough. Energies are electronic, with no zero-point energy unless they say so. Against 9 binding energies of H, O and small molecules on Ru, Rh and Ir, derived from measurements, the mean absolute error was 0.33 eV (29% of the mean size) in rev-vdW-DF2, 0.49 (43%) in r²SCAN+rVV10, 0.33 (29%) in optB88-vdW and 0.29 (25%) in RPBE. In rev-vdW-DF2, all of them were too strong. RPBE's error is mostly that of NH₃ and two alkanes, which it binds too weakly or not at all. In rev-vdW-DF2, 7 differences between them of over 0.2 eV (0.61 on average) were 25% off, and 100% had the right sign. So rev-vdW-DF2 missed our pass mark (0.2 eV and 25%, with differences under 50% off and 85% right in sign). Trends between faces are barely tested. No measured case had a halogen, a precursor or a large ligand, or was on Mo or a compound."], "members": [{"member": "Al₃Sc(111)", "rev-vdW-DF2": 0.48, "r²SCAN+rVV10": 0.49, "optB88-vdW": 0.45, "RPBE": 0.58}, {"member": "Mo₃Si(110)", "rev-vdW-DF2": 0.27, "r²SCAN+rVV10": 0.28, "optB88-vdW": 0.36, "RPBE": 0.46}, {"member": "ε-TaN(10-11)", "rev-vdW-DF2": -0.15, "r²SCAN+rVV10": -0.05, "optB88-vdW": -0.1, "RPBE": -0.11}, {"member": "θ-CuAl₂(101)", "note": "CH3C(CH)CH* moves an atom of the slab by 1.08 Å, so it doesn't simply lie on the face as that was cut.", "rev-vdW-DF2": 0.16, "r²SCAN+rVV10": 0.03, "optB88-vdW": 0.19, "RPBE": 0.41}], "agreement": {"margin": 0.05, "all methods but RPBE": {"on_each_member's_sign": {"agree": 2, "disagree": 0, "too_close_to_tell": 2}, "on_each_pair's_order": {"agree": 6, "disagree": 0}}, "all methods": {"on_each_member's_sign": {"agree": 2, "disagree": 0, "too_close_to_tell": 2}, "on_each_pair's_order": {"agree": 5, "disagree": 0, "too_close_to_tell": 1}}, "r²SCAN+rVV10 against rev-vdW-DF2": {"on_each_member's_sign": {"agree": 2, "disagree": 0, "too_close_to_tell": 2}, "on_each_pair's_order": {"agree": 6, "disagree": 0}, "mean_difference": -0.0025, "mean_absolute_difference_as_percent_of_the_mean_size": 23.6, "mean_absolute_difference_in_changes_between_members_as_percent_of_their_mean_size": 34.5}, "optB88-vdW against rev-vdW-DF2": {"on_each_member's_sign": {"agree": 4, "disagree": 0}, "on_each_pair's_order": {"agree": 6, "disagree": 0}, "mean_difference": 0.035, "mean_absolute_difference_as_percent_of_the_mean_size": 18.9, "mean_absolute_difference_in_changes_between_members_as_percent_of_their_mean_size": 19.0}, "RPBE against rev-vdW-DF2": {"on_each_member's_sign": {"agree": 4, "disagree": 0}, "on_each_pair's_order": {"agree": 5, "disagree": 0, "too_close_to_tell": 1}, "mean_difference": 0.145, "mean_absolute_difference_as_percent_of_the_mean_size": 54.7, "mean_absolute_difference_in_changes_between_members_as_percent_of_their_mean_size": 36.0}}}, {"quantity": "the barrier, as the rise from the reactants to the highest of them, the top and the products, in eV", "methods_and_checks": ["Plane-wave PAW DFT. rev-vdW-DF2 made the structures and vibrations, from starts that learned potentials proposed, and r²SCAN+rVV10, optB88-vdW and RPBE are single points on those structures. optB88-vdW is close kin to rev-vdW-DF2, so their agreement shows little, and RPBE has no dispersion, so it binds large fragments too weakly. A star marks what is adsorbed. Each fragment is alone in its cell on a clean face, where a film that grows is crowded and rough. Energies are electronic, with no zero-point energy unless they say so. Against 15 barriers of small molecules on Ru, Rh, Ir and NiAl, derived from measurements (three are those of functionals that match molecular beams, one of them RPBE), the mean absolute error was 0.41 eV (46% of the mean size) in rev-vdW-DF2, 0.50 (55%) in r²SCAN+rVV10, 0.35 (39%) in optB88-vdW and 0.16 (18%) in RPBE. On average rev-vdW-DF2 put the 7 from the gas 0.56 eV (77%) too low, the 5 splittings on the surface 0.29 eV (31%) too low and the 3 recombinations 0.28 eV (22%) too high. In rev-vdW-DF2, 29 differences between them of over 0.2 eV (0.87 on average) were 58% off, and 86% had the right sign. So rev-vdW-DF2 missed our pass mark (0.2 eV and 25%, with differences under 50% off and 85% right in sign). RPBE met it. Trends between faces are barely tested. No measured case had a halogen, a precursor or a large ligand, or was on Mo or a silicide."], "members": [{"member": "Al₃Sc(111)", "rev-vdW-DF2": 1.45, "r²SCAN+rVV10": 1.57, "optB88-vdW": 1.49, "RPBE": 1.54}, {"member": "Mo₃Si(110)", "rev-vdW-DF2": 0.72, "r²SCAN+rVV10": 0.81, "optB88-vdW": 0.79, "RPBE": 0.9}, {"member": "ε-TaN(10-11)", "rev-vdW-DF2": 0.94, "r²SCAN+rVV10": 1.11, "optB88-vdW": 1.01, "RPBE": 0.97}, {"member": "θ-CuAl₂(101)", "note": "CH3C(CH)CH* moves an atom of the slab by 1.08 Å, so it doesn't simply lie on the face as that was cut.", "rev-vdW-DF2": 1.23, "r²SCAN+rVV10": 1.18, "optB88-vdW": 1.34, "RPBE": 1.49}], "agreement": {"margin": 0.05, "all methods but RPBE": {"on_each_member's_sign": {"agree": 4, "disagree": 0}, "on_each_pair's_order": {"agree": 6, "disagree": 0}}, "all methods": {"on_each_member's_sign": {"agree": 4, "disagree": 0}, "on_each_pair's_order": {"agree": 5, "disagree": 0, "too_close_to_tell": 1}}, "r²SCAN+rVV10 against rev-vdW-DF2": {"on_each_member's_sign": {"agree": 4, "disagree": 0}, "on_each_pair's_order": {"agree": 6, "disagree": 0}, "mean_difference": 0.0825, "mean_absolute_difference_as_percent_of_the_mean_size": 9.9, "mean_absolute_difference_in_changes_between_members_as_percent_of_their_mean_size": 27.8}, "optB88-vdW against rev-vdW-DF2": {"on_each_member's_sign": {"agree": 4, "disagree": 0}, "on_each_pair's_order": {"agree": 6, "disagree": 0}, "mean_difference": 0.0725, "mean_absolute_difference_as_percent_of_the_mean_size": 6.7, "mean_absolute_difference_in_changes_between_members_as_percent_of_their_mean_size": 8.5}, "RPBE against rev-vdW-DF2": {"on_each_member's_sign": {"agree": 4, "disagree": 0}, "on_each_pair's_order": {"agree": 5, "disagree": 0, "too_close_to_tell": 1}, "mean_difference": 0.14, "mean_absolute_difference_as_percent_of_the_mean_size": 12.9, "mean_absolute_difference_in_changes_between_members_as_percent_of_their_mean_size": 31.5}}}]}